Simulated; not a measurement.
{"formula": "Li2Be2O3", "space_group": "C2/c", "property": "effective masses", "method": {"name": "r²SCAN without spin–orbit coupling or phonons, as the bare bands' conductivity masses, averaged over each edge's carriers at 300 K", "program": "The DFT code and BoltzTraP2 26.3.1", "known_error": "We have no test on bands as narrow as its holes', whose masses depend strongly on the functional, and whose real carriers often hop as small polarons, while in our tests the electrons' masses of 12 semiconductors were 8% off HSE06's."}, "notes": ["A carrier's mass is the harmonic mean over directions.", "The distance to the next band is the least at one k-point, among the states within 0.1 eV of the edge.", "The remaining notes are on the crystal's structure and ground state.", "The gap in r²SCAN is typically 20 to 30% too narrow, by our tests."], "values": {"electron_mass_mₑ": 0.74, "electron_masses_by_direction_mₑ": {"at 5° from [10−1]": 0.67, "along b": 0.69, "at 24° from the normal to the ab plane": 0.89}, "electron_density_of_states_mass_mₑ": 0.73, "effective_density_of_conduction_states_at_300_K_per_cm3": 1.6e+19, "conduction_bottom_at": "Γ", "distance_to_the_next_conduction_band_eV": 0.92, "hole_mass_mₑ": 3.8, "hole_masses_by_direction_mₑ": {"at 2° from the normal to the ab plane": 1.9, "along b": 6.8, "at 2° from a": 8.8}, "hole_density_of_states_mass_mₑ": 5.2, "effective_density_of_valence_states_at_300_K_per_cm3": 3e+20, "valence_top_at": "Γ", "distance_to_the_next_valence_band_eV": 0.08}, "structure": {"cell": {"a": 10.525, "b": 9.002, "c": 4.77, "beta": 116.23}, "sites": [["Li", "4e", 0, 0.0758, 0.25], ["Li", "4e", 0, 0.7832, 0.25], ["Li", "8f", 0.0876, 0.4126, 0.6199], ["Be", "8f", 0.1809, 0.2366, 0.2586], ["Be", "8f", 0.209, 0.0752, 0.7959], ["O", "8f", 0.1227, 0.3851, 0.0564], ["O", "8f", 0.1459, 0.2173, 0.5574], ["O", "8f", 0.149, 0.0771, 0.0678]], "relaxed_in": "r²SCAN", "starting_structure": "a calculated one from the Alexandria database"}, "ground_state": {"method": "r²SCAN", "program": "dft", "energy_above_hull_meV_per_atom": 9, "magnetic_order": "none"}, "run_times": {"this_property": ["r²SCAN single point with band energies, 5 runs (28 atoms, 45 k-points): from 8 s (bands at 84 k-points) to 21 s (bands at 320 k-points) on 16 vCPUs, summing to 76 s.", "BoltzTraP2, band interpolation and Boltzmann transport (28 atoms, 5 bands, 618 irreducible k-points): 7 s on 4 vCPUs (Intel Xeon).", "Together these used 21 vCPU-minutes."]}}